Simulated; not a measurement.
{"formula": "MgRh3", "space_group": "Imm2", "property": "surface energy and work function", "of": {"face": "(1 0 1)", "terminations": ["MgRh, with 2 Rh at 0.77 Å beneath it as cut", "2 Rh, with MgRh at 0.77 Å beneath it as cut"]}, "method": {"name": "r²SCAN on a slab", "program": "dft", "known_error": "In our r²SCAN tests, work functions were 0.2 eV too low on average and up to 0.7 (37 faces of 16 crystals), and five elements' mean surface energies within 21% of measurement; compounds' are untested."}, "notes": ["The surface stress is rough: in our test on one face of a metal, it went from 0.8 to 1.9 N/m with the mesh and the thickness.", "The cut breaks 29.5 Rh–Rh (2.69 to 2.75 Å), 16.8 Mg–Rh (2.68 to 2.78 Å) and 4.2 Mg–Mg (2.75 Å) bonds per nm², for the two new faces together.", "The slab's two sides differ, so its energy and stress are their means, and any pair of numbers is in the order of the terminations.", "The slab is bare and stoichiometric. A learned potential (PET-OMat) chose its cut and starting positions, from which r²SCAN relaxed it, with its middle held. A reconstruction may have been missed, and no other thickness was tried."], "caution": "The crystal's structure or ground state is in some doubt; see the notes after the results.", "structure": {"cell": {"a": 2.752, "b": 8.706, "c": 4.716}, "sites": [["Mg", "2a", 0, 0, 0], ["Rh", "2b", 0, 0.5, 0.0129], ["Rh", "4d", 0, 0.246, 0.3291]], "relaxed_in": "r²SCAN", "starting_structure": "a calculated one from the Materials Project", "slab": {"atoms": 28, "thickness_A": 16.6, "surface_cell": {"a": 5.14, "b": 5.14, "gamma": 115.8}}}, "values": {"mean_surface_energy_J_per_m2": 1.92, "work_function_eV": [4.14, 4.7], "mean_tensile_surface_stress_averaged_over_directions_N_per_m": 1.4, "outer_atoms_move_out_from_slab_middle_A": [{"Mg": 0.26, "Rh": -0.16}, {"Rh": -0.22}]}, "ground_state": {"method": "r²SCAN", "program": "dft", "energy_above_hull_meV_per_atom": 0, "magnetic_order": "none"}, "notes_on_the_results": {"notes": ["The remaining notes are on the crystal's structure and ground state.", "Learned potentials relaxed some other structures of this formula and put them higher, and DFT didn't calculate them, so one may still be lower."]}, "run_times": {"this_property": ["The learned potential PET-OMat, first guess at the structure, which DFT may not use (4 atoms): 10 s on 4 vCPUs (AMD EPYC).", "The learned potential PET-OMat, screening and relaxations of candidate slabs, 3 runs (at most 112 atoms): from 21 s (1 face) to 1.7 min (13 faces) on 16 vCPUs, summing to 2.4 min.", "r²SCAN relaxation in a fixed cell, 4 runs (cell with vacuum): from 33 s to 62 s (both of those: 16 atoms, 112 k-points, 5 steps) on 16 vCPUs, summing to 3.2 min.", "r²SCAN single point, 4 runs (cell with vacuum): from 19 s (16 atoms, 240 k-points) to 69 s (16 atoms, 220 k-points) on 16 vCPUs, summing to 3.2 min.", "r²SCAN single point, 3 runs (4 atoms): from 48 s (3,388 k-points) to 85 s (3,600 k-points) on 4 vCPUs (Intel Xeon), summing to 3.6 min.", "Together these used 2.6 vCPU-hours.", "These runs were for 4 cuts of its faces together."]}}